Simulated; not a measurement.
{"formula": "CaMgNi", "space_group": "Pnma", "property": "optical response and colour of a metal", "method": {"name": "r²SCAN", "program": "dft", "known_error": "In our tests on 21 metals, its reflectance near 633 nm missed the measured one by 4 percentage points in the median, but by 19 to 28 in copper, TiN and AuAl₂, and in an earlier test by 38 in VN."}, "notes": ["The spectrum is that of independent particles, without local fields or spin–orbit coupling. The free electrons' damping isn't calculated, but taken as 0.1 eV. The transitions between bands are smeared by 0.1 eV, and their lifetimes, which would smooth peaks and dips, are left out.", "A reflectance is a flat surface's at normal incidence, and the colour is that of its mirror reflection in daylight. They and ε are means over polarisations. The film is free-standing and has that mean ε, and the sunlight is AM1.5G. The sphere is far smaller than the wavelength, and a value for a range is a mean over photon energy. The dip is the lowest clear local minimum from 390 to 750 nm, and its place is only rough.", "The lowest plasmon is taken as the first energy at which ε₁ rises through zero with an ε₂ under 2, or under 5 if that zero is sharp. The strongest peak of energy loss can lie far higher. Over 8 eV ε₁ often grazes zero, so the plasmon can be many eV wide, and another zero could have counted. Its energy hasn't been tested against measurement."], "structure": {"cell": {"a": 7.229, "b": 4.151, "c": 8.38}, "sites": [["Ca", "4c", 0.0289, 0.25, 0.1749], ["Mg", "4c", 0.1394, 0.25, 0.5594], ["Ni", "4c", 0.2741, 0.25, 0.8711]], "relaxed_in": "r²SCAN", "starting_structure": "a calculated one from the Open Quantum Materials Database"}, "values": {"unscreened_plasma_energy_of_free_electrons_eV": 4.05, "least_unscreened_plasma_energy_over_polarisations_eV": 3.85, "polarisation_of_plasmon_and_onset": "none, as they are those of the mean ε", "lowest_plasmon_eV": 10.68, "interband_onset_eV": null, "reflectance_percent": {"450 nm": 65, "550 nm": 66, "633 nm": 64, "650 nm": 64}, "permittivity_at_633_nm": {"ε1": -9.6, "ε2": 18}, "dip_in_reflectance": {"wavelength_nm": 490, "reflectance_percent": 63}, "interband_ε2": {"0.5 eV": 65, "0.75 eV": 46, "1 eV": 37, "1.25 eV": 28, "1.5 eV": 25, "2 eV": 18, "3 eV": 7.4, "5 eV": 1.9}, "plasmonic_quality_−ε1/ε2_at_633_nm": 0.53, "colour_CIELAB": {"L*": 84, "a*": 0, "b*": 0, "C*": 0}, "sunlight_absorbed_by_an_opaque_piece_percent": 33, "daylight_through_a_10_nm_film_percent": 26, "width_of_hyperbolic_range_eV": 0.0, "absorption_of_a_small_sphere_in_water_um2_per_um3": {"400 to 700 nm": 18, "700 to 1350 nm": 5.0}, "mean_interband_ε2_from_800_to_2500_nm": 38}, "ground_state": {"method": "r²SCAN", "program": "dft", "energy_above_hull_meV_per_atom": 67, "magnetic_order": "none"}, "notes_on_the_results": {"notes": ["The free electrons' plasma energy is 4.05 eV (4.0 along a, 4.2 along b and 3.9 along c). With the transitions between bands, the lowest plasmon lies at 10.68 eV, where the mean ε₁ rises through zero and ε₂, with the free electrons' part, is 0.62.", "The mean ε₂ of the transitions between bands is already over 1 at 0.3 eV, the lowest energy that is looked at, so no onset is given. A clear window, in which it stays under 1 just above the plasmon, is looked for only where the plasmon lies under 5 eV.", "At 633 nm, depending on the polarisation, it reflects 62% along a, 65% along b and 66% along c, a contrast of 4 points.", "Between 0.5 and 5 eV, a small sphere of it in water absorbs with its most prominent peak at 4.52 eV, where its cross-section for each volume is 222 μm² per μm³ and ε is −3.1 + 1.8i for the polarisation that absorbs most. The sphere's plasmon needs ε₁ near −3.5 and a small ε₂."]}, "run_times": {"this_property": ["r²SCAN single point with independent-particle optics (12 atoms, 270 k-points, 135-point k-mesh for the optics, 190 bands, k·p interpolation between the k-points): 2.2 min on 4 vCPUs (AMD EPYC)."]}}